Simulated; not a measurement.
{"formula": "Li2Cr5(PO4)4", "space_group": "P-1", "property": "electric field gradients and quadrupole couplings", "method": {"name": "r²SCAN+U (U = 1 eV on Cr)", "program": "dft", "known_error": "In our tests on 74 crystals, none a known magnet or with a U, 83 quadrupole couplings lay typically 10% from the measured ones, but small ones can be far off, and in four salts with nearly degenerate d orbitals Fe's Mössbauer splittings were mostly 1.6 to 3 times too large."}, "notes": ["The gradients are for atoms at rest. Vzz is the tensor's principal value of largest size. A coupling is the size of eQVzz/h, for the isotope's tabulated quadrupole moment Q (Stone, IAEA, INDC(NDS)-0833, 2021). A site's number counts its element's sites in the structure's order.", "The gradients are those of the magnetic state, whose order, uneven filling of the orbitals or slight distortion can give a site a gradient or an asymmetry that the structure's symmetry forbids. Where it makes a site's atoms differ, the largest is given. An NQR line leaves out the hyperfine field of that order, which would split it.", "The remaining notes are on the crystal's structure and ground state.", "In our tests on oxides, the gap in r²SCAN with a U missed measured ones by 0.5 eV on average, and was about as often too wide as too narrow.", "r²SCAN+U can choose the wrong magnetic order, or give one to a crystal that really has none."], "caution": "Some of these results are doubtful; see the notes after them.", "structure": {"cell": {"a": 5.346, "b": 7.975, "c": 8.72, "alpha": 62.96, "beta": 84.32, "gamma": 78.53}, "sites": [["Li", "2i", 0.3442, 0.2517, 0.6892], ["Cr", "1a", 0, 0, 0], ["Cr", "2i", 0.188, 0.778, 0.7846], ["Cr", "2i", 0.2868, 0.4549, 0.2854], ["P", "2i", 0.1235, 0.7841, 0.412], ["P", "2i", 0.3327, 0.3081, 0.9966], ["O", "2i", 0.0171, 0.9664, 0.2459], ["O", "2i", 0.1065, 0.3171, 0.507], ["O", "2i", 0.1761, 0.3347, 0.1454], ["O", "2i", 0.1793, 0.2325, 0.9083], ["O", "2i", 0.3301, 0.6611, 0.3507], ["O", "2i", 0.2445, 0.8377, 0.5288], ["O", "2i", 0.3851, 0.5068, 0.8551], ["O", "2i", 0.4108, 0.822, 0.939]], "relaxed_in": "r²SCAN+U (U = 1 eV on Cr)", "starting_structure": "a calculated one from the Materials Project"}, "values": {"sites": {"Li": {"Vzz_1e21_V_per_m2": 0.27, "asymmetry": 0.28, "Vzz_axis": "at 80° to its shortest bond (to O)", "isotope": "7Li", "quadrupole_coupling_size_MHz": 0.257, "highest_NQR_line_MHz": 0.13}, "Cr1": {"Vzz_1e21_V_per_m2": -3.09, "asymmetry": 0.07, "isotope": "53Cr", "quadrupole_coupling_size_MHz": 11.2, "highest_NQR_line_MHz": 5.61}, "Cr2": {"Vzz_1e21_V_per_m2": 8.56, "asymmetry": 0.36, "isotope": "53Cr", "quadrupole_coupling_size_MHz": 31.1, "highest_NQR_line_MHz": 15.9}, "Cr3": {"Vzz_1e21_V_per_m2": -1.39, "asymmetry": 0.36, "isotope": "53Cr", "quadrupole_coupling_size_MHz": 5.06, "highest_NQR_line_MHz": 2.58}, "P1": {"Vzz_1e21_V_per_m2": -2.21, "asymmetry": 0.78}, "P2": {"Vzz_1e21_V_per_m2": 1.62, "asymmetry": 0.8}, "O1": {"Vzz_1e21_V_per_m2": 9.17, "asymmetry": 0.64, "isotope": "17O", "quadrupole_coupling_size_MHz": 5.68, "highest_NQR_line_MHz": 1.59}, "O2": {"Vzz_1e21_V_per_m2": 9.33, "asymmetry": 0.41, "isotope": "17O", "quadrupole_coupling_size_MHz": 5.78, "highest_NQR_line_MHz": 1.68}, "O3": {"Vzz_1e21_V_per_m2": 9.07, "asymmetry": 0.6, "isotope": "17O", "quadrupole_coupling_size_MHz": 5.61, "highest_NQR_line_MHz": 1.59}, "O4": {"Vzz_1e21_V_per_m2": 9.02, "asymmetry": 0.24, "isotope": "17O", "quadrupole_coupling_size_MHz": 5.58, "highest_NQR_line_MHz": 1.66}, "O5": {"Vzz_1e21_V_per_m2": 8.95, "asymmetry": 0.42, "isotope": "17O", "quadrupole_coupling_size_MHz": 5.54, "highest_NQR_line_MHz": 1.61}, "O6": {"Vzz_1e21_V_per_m2": 8.56, "asymmetry": 0.27, "isotope": "17O", "quadrupole_coupling_size_MHz": 5.3, "highest_NQR_line_MHz": 1.57}, "O7": {"Vzz_1e21_V_per_m2": 9.39, "asymmetry": 0.71, "isotope": "17O", "quadrupole_coupling_size_MHz": 5.81, "highest_NQR_line_MHz": 1.61}, "O8": {"Vzz_1e21_V_per_m2": 8.68, "asymmetry": 0.29, "isotope": "17O", "quadrupole_coupling_size_MHz": 5.37, "highest_NQR_line_MHz": 1.58}}}, "ground_state": {"method": "r²SCAN+U", "program": "dft", "energy_above_hull_meV_per_atom": 63, "magnetic_order": "antiferromagnetic"}, "notes_on_the_results": {"notes": ["Where the asymmetry is near 1, Vzz's sign and axis say little.", "The remaining notes are on the crystal's structure and ground state.", "The crystal's relaxation moved far from the starting structure.", "The electrons with a U may settle in several states, and this is the lowest that a search found in this cell."]}, "run_times": {"this_property": ["r²SCAN+U single point with electric field gradients (54 atoms, 70 k-points, spin-polarised): 2.5 min on 16 vCPUs (Intel Xeon)."]}}